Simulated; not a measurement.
{"formula": "CrCoPt2", "space_group": "P4/mmm", "property": "magnetic moments under pressure", "method": {"name": "r²SCAN, from cells of slightly less and more volume with the shape and atoms relaxed, at 0 K", "program": "dft", "known_error": "In our tests of r²SCAN on three strongly magnetic metals, the net moment's fall with pressure was within 12% of the measured one in two of them, but three times too small in YFe₂, and in 29 crystals whose d ln m/d ln V was 1 or more, another meta-GGA found no magnetic order in half, and typically differed by a factor of two in the rest."}, "notes": ["The values leave out spin–orbit coupling.", "The remaining notes are on the crystal's structure and ground state.", "r²SCAN puts the magnetic metals Cr, Fe and Co too low in energy beside many of their compounds, so one that has been made can seem unstable, most of all where that element is among its competing phases.", "r²SCAN can give a metal moments that are too large, or that the real one lacks, and can choose the wrong order."], "values": {"log_moment_slope_with_log_volume": 0.91, "hydrostatic_bulk_modulus_GPa": 195}, "structure": {"cell": {"a": 3.879, "c": 3.706}, "sites": [["Cr", "1a", 0, 0, 0], ["Co", "1c", 0.5, 0.5, 0], ["Pt", "2e", 0, 0.5, 0.5]], "relaxed_in": "r²SCAN", "starting_structure": "a calculated one from the Materials Project"}, "ground_state": {"method": "r²SCAN", "program": "dft", "energy_above_hull_meV_per_atom": 46, "magnetic_order": "ferrimagnetic"}, "notes_on_the_results": {"notes": ["With 2% less and more volume (steps of 0.02 in ln V), and the shape and atoms relaxed, in the same magnetic order, the pressure changes by +4.11 and −3.71 GPa, which is a bulk modulus of 195 GPa. Each 1% of volume changes a by 0.35% and c by 0.31%.", "The integral of the spin density's size, which is 1.46 μB per atom, changes by −1.85% when squeezed and by +1.78% when stretched, so d ln m/d ln V is 0.91. The net moment changes by −0.006 and +0.005 μB per formula unit."]}, "run_times": {"this_property": ["r²SCAN relaxation in a fixed cell, 5 runs (4 atoms, 3,718 k-points, spin-polarised, 1 step): 11 to 17 s each on 16 vCPUs (AMD EPYC), summing to 70 s."]}}